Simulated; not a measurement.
{"material": "amorphous La₂O₃", "defect": "Nb in place of La", "method": "These results are calculated by density functional theory, in the hybrid HSE06 unless a key names another functional. The film is modelled by 6 periodic cells, with no surface, which were chosen from 9 for a low energy and a wide gap. First the learned potential PET-MAD-S 1.6 quenched them from the melt at about 400 K/ps, with springs to keep hot anions from pairing. r²SCAN then aged each by keeping whichever of over 100 local disturbances lowered it, and r²SCAN+rVV10 relaxed it to zero stress. Plain r²SCAN then relaxed its atoms once more. Each site is a random La atom of a cell. The film only relaxes about the defect, and isn't melted or annealed with it, so an impurity that was there during growth may be bonded otherwise. Our plane-wave PAW DFT code relaxed each charge at fixed volume and spin, first in r²SCAN (500 eV) from distorted starts and from the neighbouring charges' structures, and then in HSE06 (450 eV) from the best of those, at Γ. Spin–orbit coupling and zero-point motion are left out. Charged cells have Kumagai and Oba's correction, and vertical levels that of Gake et al., both in our own code, with the film's dielectric constants from perturbation theory in r²SCAN, at Γ in one to three of its cells.", "known_error": "In our tests, mostly on vacancies, H and main-group guests in oxides and nitrides, a site's thermodynamic level in HSE06 moved by 0.05 eV in VASP at the same structures (root mean square), by 0.2 in a cell four times as large, and by 0.2 with 60% more starts, which moved a mean of six sites by 0.1. Most hardly moved, and a few by 1 eV or more. Those starts moved HSE06's vertical levels by 0.4 eV, and formation energies in both HSE06 and r²SCAN by 0.2, apart from two sites in Si₃N₄. Where we compared them, HSE06's gaps of such cells lay from about 1.5 eV under measured ones (SiO₂ and AlN) to about 1 over (Nb₂O₅), so whether a level near an edge is in a real film's gap isn't settled.", "check_against_measurements": "In HSE06, eleven vertical levels in amorphous oxides were 0.9 eV from measured absorption, photoemission and detrapping energies (root mean square), which misses our bar of 0.6, though an absorption also has the attraction that these leave out. The error in a change was 1.2 eV, against 2.1 for predicting none. HSE06's thermodynamic levels in two silicate glasses failed against redox potentials in melts: under 80% of pairs were in order, and changes were worse than predicting none. A melt compensates each charge and these cells don't, and the errors follow the defect's charge, by about 1 eV for each unit.", "definitions": "A level is the Fermi level at which two relaxed charges are equal in energy, whatever barrier lies between them. A vertical level keeps the atoms of its first charge, and has no attraction between electron and hole. Each method's edges are its own highest filled and lowest empty levels of the same cell with nothing added. They can be tail states, and they and the film's own traps can lie on the miscoordinated atoms that a fast quench leaves. U is the level at which a charge gains an electron less that at which it loses one. It is given only at sites where every carrier is on or beside the defect, and the spin on the Nb changes in both steps with no bond between anions made or broken, so its mean needn't be the difference of the mean levels. A carrier counts as spread if under about half of it lies in a sphere of 15 atoms' volume. So small a cell can't hold a shallow, hydrogen-like state. A state with no unpaired electron is spin-restricted. Each method has its own state of each charge, which is the lowest that it found, except that one with a spread carrier has to be 0.7 eV lower to count, and one with a carrier trapped elsewhere 0.5 eV. Charges that weren't tried can be lower, as the film itself can trap further carriers. A bond is any contact within 0.45 Å of the covalent radii's sum that no third atom bridges at over 80°. Formation energies have the Fermi level at the method's own valence edge, and exchange atoms with bcc Nb and double hcp La. They leave out what the glass itself gained, where undoing the defect shows a gain. If the Nb held all the change, its formal valence would be the charge plus 3.", "charges_tried": ["+2", "+1", "0", "−1"], "sites": 6, "levels": [{"charges": "+2/+1", "above_valence_edge_in_hse06_ev": {"mean": 3.8, "standard_deviation": 0.2, "sites": 6}, "below_conduction_edge_in_hse06_ev": {"mean": 0.96, "standard_deviation": 0.26, "sites": 6}, "above_valence_edge_by_site_in_hse06_ev": [3.73, 3.69, 3.88, 3.86, 3.52, 4.1], "above_valence_edge_in_r2scan_ev": {"mean": 3.07, "standard_deviation": 0.14, "sites": 6}}, {"charges": "+1/0", "above_valence_edge_in_hse06_ev": {"mean": 3.87, "standard_deviation": 0.32, "sites": 6}, "below_conduction_edge_in_hse06_ev": {"mean": 0.89, "standard_deviation": 0.29, "sites": 6}, "above_valence_edge_by_site_in_hse06_ev": [4.11, 4.21, 4.14, 3.68, 3.44, 3.63], "above_valence_edge_where_all_carriers_are_on_or_beside_the_defect_in_hse06_ev": {"mean": 3.92, "standard_deviation": 0.34, "sites": 5}, "above_valence_edge_in_r2scan_ev": {"mean": 3.09, "standard_deviation": 0.3, "sites": 6}, "notes_on_hse06": ["At 1 of the 6 sites a carrier lies mainly on the film's atoms beyond the defect's first neighbours at charge 0, in a trap that the film has anyway or that the defect made."]}, {"charges": "0/−1", "above_valence_edge_in_hse06_ev": {"mean": 4.15, "standard_deviation": 0.26, "sites": 6}, "below_conduction_edge_in_hse06_ev": {"mean": 0.61, "standard_deviation": 0.33, "sites": 6}, "above_valence_edge_by_site_in_hse06_ev": [3.73, 4.26, 4.27, 4.17, 4.48, 4.0], "above_valence_edge_where_all_carriers_are_on_or_beside_the_defect_in_hse06_ev": {"mean": 4.18, "standard_deviation": 0.28, "sites": 5}, "above_valence_edge_in_r2scan_ev": {"mean": 3.42, "standard_deviation": 0.18, "sites": 6}, "notes_on_hse06": ["At 1 of the 6 sites a carrier lies mainly on the film's atoms beyond the defect's first neighbours at charge 0 and −1, in a trap that the film has anyway or that the defect made."]}, {"charges": "+2/0", "above_valence_edge_in_hse06_ev": {"mean": 3.83, "standard_deviation": 0.19, "sites": 6}, "below_conduction_edge_in_hse06_ev": {"mean": 0.93, "standard_deviation": 0.2, "sites": 6}, "above_valence_edge_by_site_in_hse06_ev": [3.92, 3.95, 4.01, 3.77, 3.48, 3.86], "above_valence_edge_where_all_carriers_are_on_or_beside_the_defect_in_hse06_ev": {"mean": 3.83, "standard_deviation": 0.21, "sites": 5}, "above_valence_edge_in_r2scan_ev": {"mean": 3.08, "standard_deviation": 0.18, "sites": 6}, "notes_on_hse06": ["At 1 of the 6 sites a carrier lies mainly on the film's atoms beyond the defect's first neighbours at charge 0, in a trap that the film has anyway or that the defect made."]}, {"charges": "+1/−1", "above_valence_edge_in_hse06_ev": {"mean": 4.01, "standard_deviation": 0.17, "sites": 6}, "below_conduction_edge_in_hse06_ev": {"mean": 0.75, "standard_deviation": 0.2, "sites": 6}, "above_valence_edge_by_site_in_hse06_ev": [3.92, 4.24, 4.2, 3.92, 3.96, 3.81], "above_valence_edge_where_all_carriers_are_on_or_beside_the_defect_in_hse06_ev": {"mean": 4.05, "standard_deviation": 0.16, "sites": 5}, "above_valence_edge_in_r2scan_ev": {"mean": 3.25, "standard_deviation": 0.17, "sites": 6}, "notes_on_hse06": ["At 1 of the 6 sites a carrier lies mainly on the film's atoms beyond the defect's first neighbours at charge −1, in a trap that the film has anyway or that the defect made."]}], "vertical_levels": [{"from_charge": "+2", "to_charge": "+1", "above_valence_edge_in_hse06_ev": {"mean": 4.81, "standard_deviation": 0.04, "sites": 2}, "below_conduction_edge_in_hse06_ev": {"mean": 0.06, "standard_deviation": 0.11, "sites": 2}, "above_valence_edge_by_site_in_hse06_ev": [4.78, 4.84, null, null, null, null], "notes_on_hse06": ["At 1 of the 6 sites it lies within the conduction band.", "At 4 of the 6 sites there is no value, as a carrier lay away from the defect, the orbital nearest the gap wasn't the defect's, the changed state wasn't found on it, or a calculation failed. The mean leaves such sites out."]}, {"from_charge": "+1", "to_charge": "+2", "above_valence_edge_in_hse06_ev": {"mean": 2.35, "standard_deviation": 0.34, "sites": 6}, "below_conduction_edge_in_hse06_ev": {"mean": 2.41, "standard_deviation": 0.36, "sites": 6}, "above_valence_edge_by_site_in_hse06_ev": [2.49, 2.48, 2.7, 2.06, 1.82, 2.56]}, {"from_charge": "+1", "to_charge": "0", "above_valence_edge_in_hse06_ev": {"mean": 4.46, "standard_deviation": 0.29, "sites": 2}, "below_conduction_edge_in_hse06_ev": {"mean": 0.29, "standard_deviation": 0.21, "sites": 2}, "above_valence_edge_by_site_in_hse06_ev": [null, null, null, 4.67, 4.26, null], "notes_on_hse06": ["At 4 of the 6 sites there is no value, as a carrier lay away from the defect, the orbital nearest the gap wasn't the defect's, the changed state wasn't found on it, or a calculation failed. The mean leaves such sites out."]}, {"from_charge": "0", "to_charge": "+1", "above_valence_edge_in_hse06_ev": {"mean": 2.62, "standard_deviation": 0.27, "sites": 5}, "below_conduction_edge_in_hse06_ev": {"mean": 2.16, "standard_deviation": 0.29, "sites": 5}, "above_valence_edge_by_site_in_hse06_ev": [2.43, 3.1, 2.52, 2.47, 2.58, null], "notes_on_hse06": ["At 1 of the 6 sites there is no value, as a carrier lay away from the defect, the orbital nearest the gap wasn't the defect's, the changed state wasn't found on it, or a calculation failed. The mean leaves such sites out."]}, {"from_charge": "0", "to_charge": "−1", "above_valence_edge_in_hse06_ev": {"mean": 4.68, "sites": 1}, "below_conduction_edge_in_hse06_ev": {"mean": 0.24, "sites": 1}, "above_valence_edge_by_site_in_hse06_ev": [4.68, null, null, null, null, null], "notes_on_hse06": ["At 5 of the 6 sites there is no value, as a carrier lay away from the defect, the orbital nearest the gap wasn't the defect's, the changed state wasn't found on it, or a calculation failed. The mean leaves such sites out."]}, {"from_charge": "−1", "to_charge": "0", "above_valence_edge_in_hse06_ev": {"mean": 2.86, "standard_deviation": 0.21, "sites": 5}, "below_conduction_edge_in_hse06_ev": {"mean": 1.92, "standard_deviation": 0.28, "sites": 5}, "above_valence_edge_by_site_in_hse06_ev": [2.75, 3.02, 3.08, 2.56, 2.91, null], "notes_on_hse06": ["At 1 of the 6 sites there is no value, as a carrier lay away from the defect, the orbital nearest the gap wasn't the defect's, the changed state wasn't found on it, or a calculation failed. The mean leaves such sites out."]}], "u_by_charge_in_hse06_ev": {"+1": {"mean": 0.18, "standard_deviation": 0.3, "sites": 5}, "0": {"mean": 0.26, "standard_deviation": 0.53, "sites": 5}}, "states_in_hse06": [{"charge": "+2", "sites_where_it_is_the_lowest_of_the_charges_tried_somewhere_in_the_gap": 6, "sites_by_unpaired_electrons": {"0": 6}, "bonds_of_the_added_Nb": {"O": {"mean_number": 5.5, "mean_length_angstrom": 1.98}}, "formation_energy_in_r2scan_ev": {"mean": -3.13, "standard_deviation": 0.33, "sites": 6}}, {"charge": "+1", "sites_by_where_its_carriers_lie": {"on or beside the defect": 6}, "sites_where_it_is_the_lowest_of_the_charges_tried_somewhere_in_the_gap": 3, "sites_by_unpaired_electrons": {"1": 6}, "sites_by_element_with_most_spin": {"Nb": 6}, "spin_on_the_added_Nb_where_the_state_has_unpaired_electrons": {"mean": 0.66, "standard_deviation": 0.08, "sites": 6}, "bonds_of_the_added_Nb": {"O": {"mean_number": 5.5, "mean_length_angstrom": 2.06}}, "formation_energy_in_r2scan_ev": {"mean": -0.06, "standard_deviation": 0.34, "sites": 6}}, {"charge": "0", "sites_by_where_its_carriers_lie": {"on or beside the defect": 5, "some trapped elsewhere in the film": 1}, "sites_where_it_is_the_lowest_of_the_charges_tried_somewhere_in_the_gap": 5, "sites_by_unpaired_electrons": {"2": 3, "0": 3}, "sites_by_element_with_most_spin": {"Nb": 2, "La": 1}, "the_guests_spin_and_bonds_are_of": "the 5 of these sites with no carrier elsewhere", "spin_on_the_added_Nb_where_the_state_has_unpaired_electrons": {"mean": 1.3, "standard_deviation": 0.07, "sites": 2}, "bonds_of_the_added_Nb": {"O": {"mean_number": 4.6, "mean_length_angstrom": 2.04}}, "formation_energy_in_r2scan_ev": {"mean": 3.02, "standard_deviation": 0.55, "sites": 6}}, {"charge": "−1", "sites_by_where_its_carriers_lie": {"on or beside the defect": 5, "some trapped elsewhere in the film": 1}, "sites_where_it_is_the_lowest_of_the_charges_tried_somewhere_in_the_gap": 6, "sites_by_unpaired_electrons": {"1": 6}, "sites_by_element_with_most_spin": {"Nb": 5, "La": 1}, "the_guests_spin_and_bonds_are_of": "the 5 of these sites with no carrier elsewhere", "spin_on_the_added_Nb_where_the_state_has_unpaired_electrons": {"mean": 0.7, "standard_deviation": 0.08, "sites": 5}, "bonds_of_the_added_Nb": {"O": {"mean_number": 3.8, "mean_length_angstrom": 2.02}, "La": {"mean_number": 0.8, "mean_length_angstrom": 3.77}}, "formation_energy_in_r2scan_ev": {"mean": 6.44, "standard_deviation": 0.55, "sites": 6}}], "film": {"cells": 6, "atoms_in_a_cell": {"La": 42, "O": 63}, "atoms_of_all_its_cells_by_number_of_bonds_in_r2scan": {"La": {"5": 21, "6": 139, "7": 86, "8": 6}, "O": {"3": 15, "4": 277, "5": 82, "6": 4}}, "density_in_r2scan_rvv10_g_per_cm3": 6.2, "static_dielectric_constant_in_r2scan": 27.33, "electronic_dielectric_constant_in_r2scan": 4.31, "gap_in_hse06_ev": 4.76, "gap_in_r2scan_ev": 3.74, "cells_found_to_trap_one_hole_stably_with_nothing_added_in_hse06": "6 of 6", "level_of_that_hole_above_valence_edge_in_hse06_ev": {"mean": 0.87, "standard_deviation": 0.08, "sites": 6}, "cells_found_to_trap_one_electron_stably_with_nothing_added_in_hse06": "6 of 6", "level_of_that_electron_above_valence_edge_in_hse06_ev": {"mean": 4.09, "standard_deviation": 0.18, "sites": 6}}, "run_times": ["a batch of r²SCAN relaxations in our DFT code, 163 runs (105 atoms): 15 to 1,457 s each on 16 vCPUs (AMD EPYC).", "a batch of HSE06 relaxations in our DFT code, 50 runs (105 atoms): 57 to 1,688 s each on 16 vCPUs (AMD EPYC).", "a batch of HSE06 single points in our DFT code, 6 runs (105 atoms): 64 to 528 s each on 16 vCPUs (AMD EPYC)."]}